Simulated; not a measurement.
{"subject": "Diffusion of one Sn adatom at a close-packed step of Ta(110)", "series": ["Adatoms at a close-packed step of Ta(110), in which the adatom changes", "Sn adatoms at a close-packed step of metals' bcc (110) faces, in which the substrate's metal changes"], "substrate": "The cell has Ta₈₀ and one adatom, in 11.37 × 12.28 Å at 90°, and is 25.1 Å high. It was cut from the bcc crystal (a = 3.281 Å in PBEsol), with close-packed rows along x, and its lowest 40 atoms are held. The slab is the vicinal (5 4 1) face, whose straight steps have no kinks and lie only four or five rows apart. The clean slab was relaxed in each semilocal method, also from one random shake, which found nothing lower by over 0.02 eV. No other reconstruction was tried, whatever the real face does.", "method": {"PBEsol": "Plane-wave PAW in the DFT code, with a cutoff of 420 eV (the middle of a smooth one), 3 × 3 k-points centred on Γ, Gaussian smearing of 0.15 eV extrapolated to zero, and a dipole correction. Sites and saddles were run without spin, unless a test of each found a lower magnetic state. Each site and saddle is converged to 0.03 eV/Å on DFT's own forces, and each saddle's DFT curvature along its path is negative or nearly zero, unless a doubt says otherwise. Forces had an SCF tolerance of 1e-6 eV an atom, which is looser than the default. Each energy had the default, and the program's search for lower electronic states. In a magnetic slab that search keeps the order of the slab's moments.", "r²SCAN+rVV10": "Converged in the same way at its own lattice constant (+0.4%), with a cutoff of 450 eV. Its points began at PBEsol's, and it had no search of its own for other sites or paths.", "RPBE": "Converged in the same way at its own lattice constant (+1.8%), with a cutoff of 420 eV. Its points began at PBEsol's, and it had no search of its own for other sites or paths.", "search": "The learned potential PET-MAD-S v1.6.0, corrected to this case's 41 PBEsol points, proposed the structures. From 26 unlike places it found 4 sites and traced 3 paths between sites, and 2 exchanges with one surface atom, of which DFT followed the lowest if it came within about 0.6 eV of the hops. Every energy here is DFT's, but which sites a saddle joins, and the stability of each point in other directions, rest on that corrected potential.", "left_out": "The energies have no zero-point or thermal part, and no spin–orbit coupling. The cell is neutral, and the surface has no defects but those named."}, "known_errors": ["Against 5 measured barriers along steps, r²SCAN+rVV10's median error is 35% (0.27 eV), and against 10 measured Ehrlich–Schwoebel barriers it is 0.15 eV (120% of their mean size), with 0.68 eV the worst. PBEsol's are 39% and 136%, and RPBE's 30% and 98%. Always guessing the median measured value would err by 18% and 0.05 eV (44%), so both miss our marks. It was noticed afterwards that one measured descent probably counts from a trap at the step's brink. Counted so, r²SCAN+rVV10's median error falls to 0.10 eV (85%), which still misses. Real steps have kinks, at which descent can be easier. On flat faces, mostly of metals, r²SCAN+rVV10's barriers have a median error of 26% against 87 measurements, which misses our mark of 20%.", "Against 26 measured adsorption energies of metal atoms, nearly all on metals, r²SCAN+rVV10's median error is 26% (0.53 eV; always guessing the measured median gives 15%), and it binds too strongly in 21. That misses our mark of 10%.", "A harder search from other starts, begun on another potential, was made for 7 random cases of this sort (1 slower one had not ended, and may do worse). It changed none of 27 barriers by over 0.03 eV, and 1 more had a value in only one of the searches. Rearranged structures are only met by chance, and it met one over 0.1 eV below the usual search's lowest in none of those cases.", "In 4 random cases at steps, one more layer with a finer k-mesh and more vacuum changed barriers by a mean of 0.02 eV (4% of their mean size) and at most 0.05 eV, and adsorption energies by a mean of 0.01 eV (1% or less of their mean size) and at most 0.01 eV. It changed one case's Ehrlich–Schwoebel barriers by more, from +0.09 to -0.06 eV by a hop, and from -0.07 to -0.16 by exchange. Wider terraces weren't tried. "], "meanings": "An adsorption energy is from the clean slab and the free atom, and is negative where the atom binds. The terrace's hop runs along the step, between the first and second rows behind the edge's own. A barrier for descending counts from the lowest site at the brink, or from the terrace's if the brink has none. An Ehrlich–Schwoebel barrier is the descent's saddle less that of the terrace's hop. In an exchange the adatom takes the place of an atom of the edge, and pushes it out to the step's foot. Exchange on the terrace and along the foot isn't covered, though on some (100) faces it is the terrace's easier move.", "doubts": ["Some of these results are doubtful; see the notes after them."], "energies_eV": {"barrier for hopping on the terrace": {"PBEsol": 0.251, "r²SCAN+rVV10": 0.245, "RPBE": 0.21}, "barrier for hopping along the step's foot": {"PBEsol": 0.389, "r²SCAN+rVV10": 0.406, "RPBE": 0.33}, "barrier for descending by a hop": {"PBEsol": 0.897, "r²SCAN+rVV10": 0.952, "RPBE": 0.774}, "Ehrlich–Schwoebel barrier, by a hop": {"PBEsol": 0.588, "r²SCAN+rVV10": 0.586, "RPBE": 0.488}, "barrier for descending by exchange": {"PBEsol": 0.694, "r²SCAN+rVV10": 0.595, "RPBE": 0.679}, "Ehrlich–Schwoebel barrier, by exchange": {"PBEsol": 0.385, "r²SCAN+rVV10": 0.229, "RPBE": 0.392}, "energy at the step's foot, from the terrace": {"PBEsol": -0.974, "r²SCAN+rVV10": -1.053, "RPBE": -0.801}, "adsorption energy at the step's foot": {"PBEsol": -5.324, "r²SCAN+rVV10": -5.372, "RPBE": -4.386}}, "agreement_between_methods": ["The barrier for hopping along the step's foot spans 0.076 eV among these 3 methods, or 20% of their mean size.", "The adsorption energy at the step's foot spans 0.986 eV among these 3 methods, or 20% of their mean size.", "Of descent by a hop and descent by exchange, descent by exchange is lower in PBEsol, r²SCAN+rVV10 and RPBE.", "They agree on the sign of each energy that more than one of them gives."], "rates_per_second": {"about": "At 25, 100, 250 and 400 °C, for crossing one copy of that saddle from the site that its barrier counts from, by transition-state theory with no tunnelling or recrossing. Every method takes PBEsol's prefactors, which treat the adatom alone, on a held slab, as a quantum harmonic oscillator. The prefactors haven't been checked against measurements, and an error of 0.1 eV in a barrier changes a rate 49-fold at 25 °C and 5.6-fold at 400 °C.", "hopping on the terrace": {"prefactor": "1.4e12, 1.4e12, 1.4e12, 1.4e12 (from vibrations of 1.1, 2.4 and 3.5 THz at the site, and 1.9 and 3.8 THz across the saddle)", "PBEsol": "7.8e7, 5.6e8, 5.2e9, 1.8e10", "r²SCAN+rVV10": "9.9e7, 6.7e8, 6.0e9, 2.0e10", "RPBE": "3.9e8, 2.0e9, 1.3e10, 3.7e10", "fastest_over_slowest": "4.9, 3.6, 2.5, 2"}, "hopping along the step's foot": {"prefactor": "2.1e12, 2.1e12, 2.1e12, 2.1e12 (from vibrations of 2.0, 3.4 and 3.7 THz at the site, and 3.1 and 3.8 THz across the saddle)", "PBEsol": "5.6e5, 1.2e7, 3.8e8, 2.6e9", "r²SCAN+rVV10": "2.9e5, 6.9e6, 2.6e8, 1.9e9", "RPBE": "5.6e6, 7.4e7, 1.4e9, 7.1e9", "fastest_over_slowest": "19, 11, 5.4, 3.7"}, "descending by a hop": {"prefactor": "2.0e12, 1.9e12, 1.9e12, 1.9e12 (from vibrations of 1.5, 2.5 and 3.9 THz at the site, and 1.9 and 3.9 THz across the saddle)", "PBEsol": "1.3e-3, 1.5e0, 4.4e3, 3.7e5", "r²SCAN+rVV10": "1.6e-4, 2.7e-1, 1.3e3, 1.5e5", "RPBE": "1.6e-1, 6.9e1, 6.8e4, 3.1e6", "fastest_over_slowest": "1.0e3, 2.5e2, 52, 22"}, "descending by exchange": {"prefactor": "1.4e12, 1.4e12, 1.4e12, 1.4e12 (assumed to be that for hopping on the terrace, so these rates may be tenfold off or more)", "PBEsol": "2.5e0, 5.8e2, 2.8e5, 8.7e6", "r²SCAN+rVV10": "1.2e2, 1.3e4, 2.5e6, 4.8e7", "RPBE": "4.6e0, 9.3e2, 3.9e5, 1.1e7", "fastest_over_slowest": "47, 22, 9, 5.5"}}, "sites_and_saddles_in_PBEsol": {"terrace site": {"nearest_neighbours_A": "1 Ta at 2.82, 1 Ta at 2.83, 1 Ta at 3.14, 1 Ta at 3.20", "distance_beyond_the_edge's_row_A": -3.91, "height_over_the_edge's_row_A": 2.33, "most_displaced_atom_of_the_slab": "Ta, by 0.07 Å", "adatom's_Bader_charge_e": -0.26, "adatom's_Hirshfeld_moment_muB": 0.0, "change_in_the_work_function_eV": 0.02, "atoms_around_the_adatom_A": "Sn 0.00 0.00 0.00; Ta 1.02 0.93 -2.46; Ta -0.97 -1.82 -1.94; Ta -1.82 0.87 -2.41; Ta 1.87 -1.74 -1.92; Ta 0.02 -0.83 -4.36"}, "saddle on the terrace": {"energy_over_the_terrace_site_eV": 0.251, "nearest_neighbours_A": "1 Ta at 2.82, 1 Ta at 2.84", "distance_beyond_the_edge's_row_A": -3.89, "height_over_the_edge's_row_A": 2.46, "most_displaced_atom_of_the_slab": "Ta, by 0.14 Å", "adatom's_Bader_charge_e": -0.18, "adatom's_Hirshfeld_moment_muB": 0.0, "change_in_the_work_function_eV": 0.01, "adatom's_rough_share_of_the_motion_along_the_path": 0.98, "atoms_around_the_adatom_A": "Sn 0.00 0.00 0.00; Ta -0.45 0.93 -2.63; Ta 0.52 -1.85 -2.10; Ta -2.31 -1.72 -2.04; Ta 2.38 0.83 -2.51; Ta -3.27 0.88 -2.56"}, "site at the brink": {"energy_over_the_terrace_site_eV": -0.058, "nearest_neighbours_A": "1 Ta at 2.79, 1 Ta at 2.83, 1 Ta at 3.09, 1 Ta at 3.13", "distance_beyond_the_edge's_row_A": -1.18, "height_over_the_edge's_row_A": 2.27, "most_displaced_atom_of_the_slab": "Ta, by 0.20 Å", "adatom's_Bader_charge_e": -0.28, "adatom's_Hirshfeld_moment_muB": 0.0, "change_in_the_work_function_eV": 0.09, "atoms_around_the_adatom_A": "Sn 0.00 0.00 0.00; Ta -0.79 -1.78 -2.00; Ta 1.07 1.02 -2.41; Ta -1.79 0.89 -2.37; Ta 2.00 -1.46 -1.91; Ta -3.62 -1.49 -1.99; Ta 0.12 -0.80 -4.34"}, "saddle of the descent by a hop": {"energy_over_the_terrace_site_eV": 0.839, "nearest_neighbours_A": "1 Ta at 2.80, 1 Ta at 2.81", "distance_beyond_the_edge's_row_A": 1.21, "height_over_the_edge's_row_A": 2.1, "most_displaced_atom_of_the_slab": "Ta, by 0.07 Å", "adatom's_Bader_charge_e": -0.12, "adatom's_Hirshfeld_moment_muB": 0.0, "change_in_the_work_function_eV": 0.14, "adatom's_rough_share_of_the_motion_along_the_path": 0.97, "atoms_around_the_adatom_A": "Sn 0.00 0.00 0.00; Ta 1.43 0.81 -2.27; Ta -1.41 0.78 -2.30; Ta 0.30 -1.08 -4.01; Ta 0.31 3.32 -2.67; Ta 4.25 0.77 -2.26"}, "saddle of the descent by exchange": {"energy_over_the_terrace_site_eV": 0.636, "nearest_neighbours_A": "1 Ta at 2.76, 1 Ta at 2.83, 1 Ta at 2.84, 1 Ta at 3.04", "distance_beyond_the_edge's_row_A": -0.84, "height_over_the_edge's_row_A": 1.66, "most_displaced_atom_of_the_slab": "Ta, by 1.27 Å, with its neighbours 1 Ta at 2.51, 1 Ta at 2.66, 1 Sn at 2.76, 1 Ta at 2.95 Å", "adatom's_Bader_charge_e": -0.47, "adatom's_Hirshfeld_moment_muB": 0.0, "change_in_the_work_function_eV": -0.04, "adatom's_rough_share_of_the_motion_along_the_path": 0.27, "atoms_around_the_adatom_A": "Sn 0.00 0.00 0.00; Ta -0.22 -2.39 -1.35; Ta 1.51 1.51 -1.85; Ta -1.49 1.50 -1.90; Ta 2.45 -1.14 -1.40; Ta -3.02 -0.98 -1.46; Ta 0.50 -0.40 -3.66"}, "site at the step's foot": {"energy_over_the_terrace_site_eV": -0.974, "nearest_neighbours_A": "1 Ta at 2.86, 1 Ta at 2.88, 1 Ta at 2.89, 1 Ta at 3.12, 1 Ta at 3.20, 1 Ta at 3.33", "distance_beyond_the_edge's_row_A": 2.71, "height_over_the_edge's_row_A": 0.14, "most_displaced_atom_of_the_slab": "Ta, by 0.20 Å", "adatom's_Bader_charge_e": -0.45, "adatom's_Hirshfeld_moment_muB": 0.0, "change_in_the_work_function_eV": 0.07, "atoms_around_the_adatom_A": "Sn 0.00 0.00 0.00; Ta 1.04 0.80 -2.54; Ta -0.87 -1.93 -1.95; Ta -0.85 2.70 -0.58; Ta -1.88 0.78 -2.36; Ta 1.96 2.45 -0.65; Ta 1.97 -1.84 -1.95"}, "saddle along the step's foot": {"energy_over_the_terrace_site_eV": -0.585, "nearest_neighbours_A": "1 Ta at 2.84, 2 Ta at 2.90, 1 Ta at 3.41", "distance_beyond_the_edge's_row_A": 2.81, "height_over_the_edge's_row_A": 0.27, "most_displaced_atom_of_the_slab": "Ta, by 0.12 Å", "adatom's_Bader_charge_e": -0.33, "adatom's_Hirshfeld_moment_muB": 0.0, "change_in_the_work_function_eV": 0.07, "adatom's_rough_share_of_the_motion_along_the_path": 0.94, "atoms_around_the_adatom_A": "Sn 0.00 0.00 0.00; Ta -0.31 0.90 -2.68; Ta 0.72 -1.84 -2.12; Ta 0.73 2.71 -0.75; Ta -2.05 2.60 -0.79; Ta -2.09 -1.79 -2.09; Ta 2.54 0.83 -2.51; Ta -3.14 0.84 -2.59"}}, "clean_surface": {"work_function_eV": {"PBEsol": 4.48, "r²SCAN+rVV10": 4.53, "RPBE": 4.24}, "largest_Hirshfeld_moment_of_an_atom_muB": {"PBEsol": 0.0, "r²SCAN+rVV10": 0.38, "RPBE": 0.0}}, "free_atom": {"moment_muB": {"PBEsol": 2.0, "r²SCAN+rVV10": 2.0, "RPBE": 2.0}, "has_fractional_occupations_in": ["PBEsol"]}, "notes_on_the_results": {"doubts": ["For the terrace site and saddle on the terrace, the program warned in r²SCAN+rVV10 that it couldn't confirm the electronic state as the lowest.", "The clean slab is magnetic in r²SCAN+rVV10 (up to 0.38 μB on an atom), but not in PBEsol and RPBE. That magnetism may be an error of the functional, which its values then carry."]}, "run_times": ["r²SCAN+rVV10 relaxation of a bulk metal in the DFT code (1 atoms): 12 s on 8 vCPUs (AMD EPYC).", "r²SCAN+rVV10 relaxation of a clean slab (80 atoms): 391 s on one H100.", "PBEsol relaxation of a bulk metal in the DFT code (1 atoms): 8 s on 8 vCPUs (AMD EPYC).", "PBEsol relaxation of a clean slab, 2 runs (80 atoms): 20 to 40 s each on one H100.", "search for sites and paths on the learned potential PET-MAD-S v1.6.0 (81 atoms): 327 s on 8 vCPUs (AMD EPYC).", "PBEsol single points that steer the search in the DFT code, 5 runs (81 atoms): 11 to 23 s each on one H100.", "search for sites and paths on the learned potential PET-MAD-S v1.6.0, corrected to the DFT points so far, 3 runs (81 atoms): 236 to 335 s each on 8 vCPUs (AMD EPYC).", "PBEsol points that settle a minimum, and its search for lower states, in the DFT code, 3 runs (81 atoms): 44 to 57 s each on one H100.", "PBEsol points that settle a saddle, and its search for lower states, in the DFT code, 4 runs (81 atoms): 55 to 65 s each on one H100.", "PBEsol single point of a clean slab, with the search for lower states, in the DFT code (80 atoms): 34 s on one H100.", "PBEsol states of a free atom in the DFT code (1 atoms): 70 s on 8 vCPUs (AMD EPYC).", "PBEsol single points for the adatom's vibrations in the DFT code, 6 runs (81 atoms): 27 to 42 s each on one H100.", "r²SCAN+rVV10 single point of a clean slab, with the search for lower states, in the DFT code (80 atoms): 180 s on one H100.", "r²SCAN+rVV10 states of a free atom in the DFT code (1 atoms): 148 s on 8 vCPUs (AMD EPYC).", "r²SCAN+rVV10 points that settle a minimum, and its search for lower states, in the DFT code, 3 runs (81 atoms): 153 to 213 s each on one H100.", "r²SCAN+rVV10 points that settle a saddle, and its search for lower states, in the DFT code, 4 runs (81 atoms): 157 to 290 s each on one H100.", "RPBE relaxation of a bulk metal in the DFT code (1 atoms): 9 s on 8 vCPUs (AMD EPYC).", "RPBE relaxation of a clean slab, 2 runs (80 atoms): 24 to 44 s each on one H100.", "RPBE single point of a clean slab, with the search for lower states, in the DFT code (80 atoms): 39 s on one H100.", "RPBE states of a free atom in the DFT code (1 atoms): 39 s on 8 vCPUs (AMD EPYC).", "RPBE points that settle a minimum, and its search for lower states, in the DFT code, 3 runs (81 atoms): 51 to 97 s each on one H100.", "RPBE points that settle a saddle, and its search for lower states, in the DFT code, 4 runs (81 atoms): 54 to 75 s each on one H100."]}